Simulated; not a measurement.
{"formula": "MnPtZn", "space_group": "P-62m", "property": "magnetic ground state among collinear orders", "method": {"name": "r²SCAN", "program": "dft", "known_error": "On metals of V to Ni other than oxides and halides in our tests, it told rightly whether a magnet has a net moment or is an antiferromagnet in 82 of 96, made strong magnets' net moments 14% too large on average, and gave moments to 13 of 22 that have no magnetic order. Its competing phases and elements may have used any of our builds. Put on one zero, their energies agreed within 0.13 meV per atom in nine of ten, but about one magnetic run in fifty ended in another state."}, "notes": ["The moments are spins alone, and a site's is that within a sphere whose radius is about 0.4 of its atom's shortest bond.", "A label such as Pt1 counts that element's sites, in the structure's order.", "The values with spin–orbit coupling rest on a further run, with no atom moved and the spins started along c. All the others leave it out.", "Plain r²SCAN's moments in the antiferromagnetic metals that we tested were about right where the measured ones are large, but 1 to 2 μB too high where those are about 2 μB or less. Plain r²SCAN also gives moments, small or large, to many metals that have no magnetic order.", "r²SCAN's large moments on Mn made several metals' volumes over 5% too large in our tests."], "caution": "Some of these results are doubtful; see the notes after them.", "structure": {"cell": {"a": 7.387, "c": 2.811}, "sites": [["Mn", "3f", 0.3747, 0, 0], ["Pt", "1a", 0, 0, 0], ["Pt", "2d", "1/3", "2/3", 0.5], ["Zn", "3g", 0.7047, 0, 0.5]], "relaxed_in": "r²SCAN", "starting_structure": "a calculated one from the Alexandria database"}, "values": {"magnetic_order": "antiferromagnetic", "kind_of_order_is_decided_in_this_method": true, "net_moment_μB_per_formula_unit": 0.0, "site_moments_μB": {"Mn": [4.04, -4.04], "Pt1": [0.11, -0.11]}, "with_spin_orbit": {"sizes_of_spin_moments_μB": {"Mn": 4.02}}, "without_it_on_the_same_k_points": {"sizes_of_spin_moments_μB": {"Mn": 4.03}}, "list_of_orders": [{"order": "the ground state's order (spins opposed in all of the Mn–Mn pairs at 2.84 Å, none at 4.02 Å and none at 4.78 Å)", "energy_meV_per_magnetic_atom": -82}, {"order": "spins opposed in all of the Mn–Mn pairs at 2.84 Å, 1/3 at 4.02 Å and 2/3 at 4.78 Å", "energy_meV_per_magnetic_atom": -30}, {"order": "spins opposed in all of the Mn–Mn pairs at 2.84 Å, 2/3 at 4.02 Å and none at 4.78 Å", "energy_meV_per_magnetic_atom": -21}, {"order": "spins opposed in none of the Mn–Mn pairs at 2.84 Å, 1/3 at 4.02 Å and 2/3 at 4.78 Å", "energy_meV_per_magnetic_atom": -11.4}, {"order": "parallel spins", "energy_meV_per_magnetic_atom": 0}]}, "ground_state": {"method": "r²SCAN", "program": "dft", "energy_above_hull_meV_per_atom": 29}, "notes_on_the_results": {"notes": ["By their coarse meshes of k-points, the list's energies can be several meV off.", "Spins are opposed in all of the Mn–Mn pairs at 2.81 Å and in none at 4.03 Å. The spins form alternating (001) layers, 2.8 Å apart.", "This is the lowest state found from eight collinear starts. The list's distances and energies, per Mn, are from rougher runs with fewer k-points, on the structure relaxed from parallel spins. With the two compared states relaxed and with the full k-points, this state lies 91 meV per Mn below parallel spins. The list leaves out further states, from −1.4 up."]}}